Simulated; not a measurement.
{"formula": "AgAu7", "space_group": "Fm-3m", "property": "optical response and colour of a metal", "method": {"name": "r²SCAN", "program": "dft", "known_error": "In our tests on 21 metals, its reflectance near 633 nm missed the measured one by 4 percentage points in the median, but by 19 to 28 in copper, TiN and AuAl₂, and in an earlier test by 38 in VN."}, "notes": ["The spectrum is that of independent particles, without local fields or spin–orbit coupling. The free electrons' damping isn't calculated, but taken as 0.1 eV. The transitions between bands are smeared by 0.1 eV, and their lifetimes, which would smooth peaks and dips, are left out.", "A reflectance is a flat surface's at normal incidence, and the colour is that of its mirror reflection in daylight. They and ε are means over polarisations. The film is free-standing and has that mean ε, and the sunlight is AM1.5G. The sphere is far smaller than the wavelength, and a value for a range is a mean over photon energy. The dip is the lowest clear local minimum from 390 to 750 nm, and its place is only rough.", "r²SCAN puts the filled d bands of Au too high, so any transitions from them begin too low, in a true metal by some tenths of an eV.", "The lowest plasmon is taken as the first energy at which ε₁ rises through zero with an ε₂ under 2, or under 5 if that zero is sharp."], "values": {"unscreened_plasma_energy_of_free_electrons_eV": 8.48, "lowest_plasmon_eV": null, "interband_onset_eV": null, "reflectance_percent": {"450 nm": 39, "550 nm": 54, "633 nm": 93, "650 nm": 94}, "permittivity_at_633_nm": {"ε1": -11, "ε2": 1.3}, "dip_in_reflectance": {"wavelength_nm": 440, "reflectance_percent": 38}, "interband_ε2": {"0.5 eV": 16, "0.75 eV": 4.2, "1 eV": 1.8, "1.25 eV": 0.92, "1.5 eV": 0.53, "2 eV": 0.53, "3 eV": 7.7, "5 eV": 4.4}, "plasmonic_quality_−ε1/ε2_at_633_nm": 7.8, "colour_CIELAB": {"L*": 83, "a*": 19, "b*": 24, "C*": 30}, "sunlight_absorbed_by_an_opaque_piece_percent": 20, "daylight_through_a_10_nm_film_percent": 63, "absorption_of_a_small_sphere_in_water_um2_per_um3": {"400 to 700 nm": 34, "700 to 1350 nm": 0.62}, "mean_interband_ε2_from_800_to_2500_nm": 3.2}, "structure": {"cell": {"a": 8.241}, "sites": [["Ag", "4a", 0, 0, 0], ["Au", "4b", 0.5, 0.5, 0.5], ["Au", "24d", 0, 0.25, 0.25]], "relaxed_in": "r²SCAN", "starting_structure": "a calculated one from the Open Quantum Materials Database"}, "ground_state": {"method": "r²SCAN", "program": "dft", "energy_above_hull_meV_per_atom": 1, "magnetic_order": "none"}, "notes_on_the_results": {"notes": ["The mean ε₁ first rises through zero at 5.24 eV, but with an ε₂ of 4.2 that is too damped to count as a plasmon. With such a loss a zero counts only if its width is under a fifth of its energy, and this one's width is more than that energy. The mean ε has no plasmon up to 22 eV.", "Up to 8 eV, the mean ε₂ of the transitions between bands has a local peak of 8.4 at 3.3 eV. It is already over 1 at 0.3 eV, the lowest energy that is looked at, so no onset is given. But it falls under 1 higher up. Counting only energies below 5 eV, it stays there longest from 1.22 eV, and that stretch ends at 2.07 eV.", "Between 0.5 and 5 eV, a small sphere of it in water absorbs with its most prominent peak at 2.19 eV, where its cross-section for each volume is 66 μm² per μm³ and ε is −4.5 + 3.3i. The sphere's plasmon needs ε₁ near −3.5 and a small ε₂."]}, "run_times": {"this_property": ["r²SCAN single point with independent-particle optics (8 atoms, 432 k-points, 42 empty bands): 7.6 min on 4 vCPUs (Intel Xeon 6975P-C)."]}}